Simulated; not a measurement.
{"formula": "Y5IrGe2", "space_group": "Pnma", "property": "electric field gradients and quadrupole couplings", "method": {"name": "r²SCAN", "program": "dft", "known_error": "These runs use's own PAW data, which differ from the ground state's."}, "notes": ["The gradients are for atoms at rest. Vzz is the tensor's principal value of largest size. A coupling is the size of eQVzz/h, for the isotope's tabulated quadrupole moment Q (Stone, IAEA, INDC(NDS)-0833, 2021). A site's number counts its element's sites in the structure's order.", "Spin–orbit coupling is left out, which can move the gradients at and beside Ir. In our tests it moved some heavy elements' by next to nothing, and Bi's in Bi₂Se₃ by over half."], "caution": "Some of these results are doubtful; see the notes after them.", "values": {"sites": {"Y1": {"Vzz_1e21_V_per_m2": 6.1, "asymmetry": 0.67}, "Y2": {"Vzz_1e21_V_per_m2": -2.0, "asymmetry": 0.36}, "Y3": {"Vzz_1e21_V_per_m2": 1.82, "asymmetry": 0.57}, "Y4": {"Vzz_1e21_V_per_m2": -5.14, "asymmetry": 0.22}, "Ir": {"Vzz_1e21_V_per_m2": 36.1, "asymmetry": 0.68, "Vzz_axis": "along b", "isotope": "191Ir", "quadrupole_coupling_size_MHz": 711, "highest_NQR_line_MHz": 382}, "Ge": {"Vzz_1e21_V_per_m2": 4.64, "asymmetry": 0.32, "isotope": "73Ge", "quadrupole_coupling_size_MHz": 22.0, "highest_NQR_line_MHz": 3.64}}}, "structure": {"cell": {"a": 12.051, "b": 8.683, "c": 7.641}, "sites": [["Y", "4c", -0.0006, 0.25, 0.0359], ["Y", "4c", 0.2176, 0.25, 0.3272], ["Y", "4c", 0.2975, 0.25, 0.8482], ["Y", "8d", 0.076, 0.0302, 0.6793], ["Ir", "4c", 0.4908, 0.25, 0.0611], ["Ge", "8d", 0.1702, 0.5046, 0.055]], "relaxed_in": "r²SCAN", "starting_structure": "a guess, made by putting other elements into another crystal's structure, and relaxing or resizing it with learned potentials"}, "ground_state": {"method": "r²SCAN", "program": "dft", "energy_above_hull_meV_per_atom": 10, "magnetic_order": "none"}, "notes_on_the_results": {"notes": ["By Löwdin's projections in the DFT code, Ir's d orbitals hold 8.12 electrons, and dxy + dx²−y² − (dxz + dyz)/2 − dz² is 0.00, with z along the axis of Vzz. These counts move charge from anions to cations, so they compare only between sites with like neighbours, and to about 0.03 electron. A positive imbalance makes Vzz more positive, but uneven p orbitals, which aren't counted, often outweigh it.", "The gradient at Ir is less sure than the known error says.", "At Y1, Y2, Y3, Y4 and Ge, a coarser mesh of k-points may change the gradient by up to a quarter, or by 0.04 × 10²¹ V/m² where it is small."]}, "run_times": {"this_property": ["r²SCAN single point with electric field gradients (32 atoms, 120 k-points): 5.8 min on 4 vCPUs (Intel Xeon).", "r²SCAN single point with electric field gradients on a coarser k-mesh as a check (32 atoms, 72 k-points): 1.7 min on 4 vCPUs (Intel Xeon).", "r²SCAN single point (32 atoms, 120 k-points): 32 s on 16 vCPUs (AMD EPYC).", "Together these used 38 vCPU-minutes."]}}